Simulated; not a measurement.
{"formula": "HgCdTe2", "space_group": "Cm", "property": "band gap", "method": {"name": "HSE06, without phonons or spin–orbit coupling, but for the values that name the coupling", "program": "dft"}, "notes": ["The change that spin–orbit coupling makes to the gap is from HSE06 made self-consistent with it.", "The gap with the coupling is the one to compare with measurement.", "In our tests on 16 gaps under 4 eV, HSE06 with the coupling was 0.2 eV narrower than measured on average, and it can be 1 eV narrower in an ionic crystal.", "The remaining notes are on the crystal's structure and ground state.", "The ground state's two gaps alone don't show whether spin–orbit coupling has inverted the bands."], "caution": "Some of these results are doubtful; see the notes after them.", "structure": {"cell": {"a": 17.09, "b": 4.605, "c": 7.965, "beta": 117.7}, "sites": [["Hg", "2a", 0, 0, 0], ["Hg", "2a", 0.25, 0, 0.5845], ["Cd", "2a", 0.4999, 0, 0.4989], ["Cd", "2a", 0.7499, 0, 0.0842], ["Te", "2a", 0.1871, 0, 0.1875], ["Te", "2a", 0.437, 0, 0.77], ["Te", "2a", 0.6866, 0, 0.688], ["Te", "2a", 0.9367, 0, 0.271]], "relaxed_in": "r²SCAN+rVV10", "starting_structure": "a calculated one from the Alexandria database"}, "values": {"band_gap_eV": 0.72, "gap_type": "direct", "valence_top_at": "Γ", "conduction_bottom_at": "Γ", "least_direct_gap_eV": 0.72, "band_gap_with_spin_orbit_eV": 0.42, "least_direct_gap_with_spin_orbit_eV": 0.42}, "ground_state": {"method": "r²SCAN+rVV10", "program": "dft", "energy_above_hull_meV_per_atom": 9, "band_gap_eV": 0.32, "band_gap_with_spin_orbit_eV": 0.08, "magnetic_order": "none"}, "notes_on_the_results": {"notes": ["In so narrow a gap the coupling may have inverted the bands, which this calculation doesn't check.", "The remaining notes are on the crystal's structure and ground state.", "Another structure of this formula, one from the Materials Project in space group R3m, lies 5 meV per atom below the crystal."], "on_the_method": {"known_error": "In our tests on 27 semiconductors to which it gave under 1 eV, HSE06 missed the measured gap by 0.2 eV on average."}}, "run_times": {"this_property": ["HSE06 single point, 3 runs (8 atoms): from 12 s (16 k-points) to 30 s (72 k-points) on 16 vCPUs (AMD EPYC), summing to 61 s.", "HSE06+SOC single point (8 atoms, 36 k-points): 1.9 min on 16 vCPUs (AMD EPYC).", "HSE06+SOC single point with band energies (8 atoms, 36 k-points, bands at 5 k-points): 3.2 min on 32 vCPUs (AMD EPYC).", "Together these used 2.5 vCPU-hours."]}}